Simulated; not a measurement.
{"formula": "Na2PuCdSb2", "space_group": "Pmc2_1", "property": "Bader charges", "method": {"name": "r²SCAN+rVV10, with Bader's analysis of the density", "program": "our DFT code", "known_error": "In our tests on over 100 crystals, our DFT code's and VASP's mean charges of an element differed by 0.01 e in the median, and by about 0.3 e at most, in perchlorates, where our DFT code's match a calculation with all the electrons."}, "notes": ["Sites are numbered by element in the order of the structure's list, and are given only where an element's atoms differ by 0.05 e or more.", "A Bader charge is not an oxidation state: in a salt it's usually smaller, and in an alloy it also counts how the atoms share the space.", "Our own script averages the atoms' charges, and gives any maximum of the density on a bond between two like atoms of a non-metal or metalloid to those atoms.", "Electrons between the atoms, as in an electride, count as an atom's unless the density has a maximum there.", "The values leave out spin–orbit coupling.", "The remaining notes are on the crystal's structure and ground state.", "A partly filled 5f shell has several states in r²SCAN, and a calculation can end in one that is up to 0.1 eV per atom above the lowest, with another gap and another ranking of the magnetic orders. In our tests, r²SCAN's volumes for metals with moments on plutonium ran from 6% too small to 10% too large.", "The ground state's moments on plutonium are the spins alone, without the orbital moments that spin–orbit coupling brings. The real moments on plutonium, and their order, may be quite different, and in many such metals they vanish.", "DFT can miss strong correlation in the 5f bands of plutonium, so the real states at the Fermi level may be quite different.", "r²SCAN+rVV10 can give a metal moments that are too large, or that the real one lacks, and can choose the wrong order."], "caution": "The crystal's structure or ground state is in some doubt; see the notes after the results.", "values": {"mean_charges_e": {"Na": 0.8, "Pu": 1.19, "Cd": 0.07, "Sb": -1.43}, "charges_of_unlike_sites_e": {"Sb1": -1.41, "Sb2": -1.46}, "mean_basin_volumes_Å3": {"Na": 10.7, "Pu": 25.7, "Cd": 24.3, "Sb": 46.6}}, "structure": {"cell": {"a": 4.684, "b": 9.2, "c": 7.646}, "sites": [["Na", "2a", 0, 0.1654, 0], ["Na", "2b", 0.5, 0.0756, 0.3162], ["Pu", "2a", 0, 0.4505, 0.3682], ["Cd", "2b", 0.5, 0.3149, 0.6999], ["Sb", "2a", 0, 0.1601, 0.5934], ["Sb", "2b", 0.5, 0.3733, 0.0857]], "relaxed_in": "r²SCAN+rVV10", "starting_structure": "a calculated one from the Alexandria database"}, "ground_state": {"method": "r²SCAN+rVV10", "program": "our DFT code", "energy_above_hull_meV_per_atom": 28, "magnetic_order": "ferromagnetic", "kind_of_order_is_decided_in_this_method": false}, "notes_on_the_results": {"notes": ["The remaining notes are on the crystal's structure and ground state.", "The magnetic order is undecided, since the lowest states are too close to rank with confidence.", "Spin–orbit coupling takes the ground state's density of states at the Fermi level from 0.31 to 0.53 per eV per atom. So large a change may come from a sharp peak, and is then unreliable."]}, "run_times": {"this_property": ["Our DFT code, r²SCAN+rVV10 single point with Bader charges (12 atoms, 320 k-points, spin-polarised): 13 min on 16 vCPUs (Intel Xeon)."]}}